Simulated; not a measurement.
{"material": "amorphous AlLuO₃ on SiGe", "family": "amorphous insulators on silicon, germanium and other cubic channels", "design": {"channel": "SiGe", "host": "Lu", "guest": "Al", "share": 0.5, "nitrogen": 0}, "what": "one cell of amorphous AlLuO₃", "formula": "Al22Lu22O66", "method": "Quenched from the melt with the learned potential PET-MAD, which also gave the vibrations, and relaxed with its cell in r²SCAN (our DFT code). The gap with vibrations is from one snapshot, so its difference from the gap at rest is noisy. A gap is at Γ. It passes over one filled level for every 20 anions, and up to as many empty ones that are spread over fewer than ten atoms. The optical permittivity is from r²SCAN in VASP.", "check_against_measurements": {"summary": "This method failed its check, against internal photoemission from one group on 12 channels and photoemission from seven groups on silicon. Between channels, a change in the insulator's conduction edge over the channel's valence edge was 0.68 eV off (root mean square), where 0.5 was allowed and predicting no change gives 0.70. A change of insulator was 0.69 eV off for electrons, against 0.64, and 0.87 for holes, against 0.92. Without silica, both were about twice as far off as predicting no change. Against internal photoemission, the conduction edges of insulators other than silica lay 0.5 eV too low on silicon, on average, and 0.5 eV too high on germanium. Barriers for holes were 0.7 eV too high on average, and Al₂O₃'s and HfO₂'s on silicon 0.9 to 2.3 eV too high. Nine of the alloy channels weren't compared, SiGe among them. The channel's gap, which the barrier for electrons subtracts, is unchecked, as are the density, the permittivity and the bonds.", "properties": {}}, "caveats": ["By our own rule, a cell is partly crystallised if its cations' strongest Bragg peak is over half a perfect crystal's. Glassy ones have 0.15 to 0.4 of it, and some lie between.", "The hybrid's gaps of these glasses can miss those of real films by about 2 eV either way. Silica's is 9.9 eV against a measured 8.9 (Afanas'ev and Stesmans, 2000)."], "quench_ps": 13.8, "partly_crystallised": false, "density_g_cm3": 6.478, "optical_permittivity_zz": 3.203, "gap_ev": {"r2scan": 4.013, "hse06": 5.139, "dielectric_dependent_pbe0": 6.477, "dielectric_dependent_pbe0_with_vibrations": 6.276}, "cations": {"Al": {"anions_around": 4.409, "median_bond_angstrom": 1.793}, "Lu": {"anions_around": 6.455, "median_bond_angstrom": 2.255}}, "largest_force_left_ev_angstrom": 0.059, "structure_from_learned_potential": {"lattice_angstrom": [[11.206, 0.0, 0.0], [0.0, 11.206, 0.0], [0.0, 0.0, 11.206]], "sites_fractional": [["Lu", 0.2522, 0.2165, 0.2972], ["O", 0.8537, 0.1146, 0.6485], ["O", 0.03, 0.7287, 0.2792], ["Lu", 0.6138, 0.653, 0.2364], ["Al", 0.6845, 0.7929, 0.9577], ["Lu", 0.6117, 0.878, 0.4763], ["O", 0.6613, 0.0769, 0.1224], ["Al", 0.0333, 0.6006, 0.1781], ["Al", 0.0378, 0.6908, 0.4284], ["O", 0.0091, 0.9356, 0.1205], ["Al", 0.8053, 0.3781, 0.7933], ["O", 0.3405, 0.412, 0.3146], ["Lu", 0.9118, 0.6287, 0.9245], ["Al", 0.3068, 0.8973, 0.2068], ["Al", 0.4665, 0.342, 0.3888], ["Al", 0.4642, 0.6422, 0.8506], ["O", 0.1442, 0.0515, 0.9529], ["Lu", 0.3133, 0.1572, 0.9087], ["Al", 0.2922, 0.478, 0.6136], ["O", 0.3731, 0.3569, 0.6761], ["O", 0.9114, 0.6305, 0.4975], ["O", 0.303, 0.6563, 0.8808], ["O", 0.4876, 0.5027, 0.9423], ["Lu", 0.8311, 0.4649, 0.1837], ["O", 0.7629, 0.7886, 0.3634], ["O", 0.2356, 0.0381, 0.2024], ["Al", 0.5514, 0.5676, 0.5675], ["O", 0.8454, 0.8115, 0.9172], ["O", 0.1435, 0.5769, 0.4343], ["O", 0.6887, 0.8207, 0.1259], ["O", 0.1898, 0.6031, 0.1375], ["O", 0.7164, 0.3309, 0.674], ["O", 0.3799, 0.6035, 0.5529], ["Lu", 0.5275, 0.3565, 0.7862], ["Lu", 0.2969, 0.6049, 0.3144], ["Lu", 0.6172, 0.117, 0.9461], ["O", 0.7017, 0.3823, 0.9081], ["O", 0.7151, 0.6371, 0.9207], ["O", 0.2302, 0.7791, 0.6646], ["O", 0.5508, 0.4312, 0.4862], ["Al", 0.7586, 0.654, 0.445], ["O", 0.937, 0.3081, 0.8293], ["O", 0.0929, 0.2065, 0.6531], ["O", 0.6117, 0.9891, 0.3327], ["Lu", 0.8818, 0.8316, 0.216], ["Lu", 0.0558, 0.3892, 0.6947], ["O", 0.4774, 0.255, 0.9522], ["O", 0.283, 0.8106, 0.3325], ["Lu", 0.7517, 0.3933, 0.4928], ["O", 0.6534, 0.5027, 0.123], ["Al", 0.6411, 0.5117, 0.9699], ["O", 0.1679, 0.283, 0.8671], ["O", 0.1873, 0.5285, 0.7198], ["Al", 0.8614, 0.6328, 0.6518], ["O", 0.0037, 0.4802, 0.2787], ["O", 0.282, 0.8283, 0.0625], ["Lu", 0.4925, 0.9722, 0.7369], ["O", 0.3395, 0.0895, 0.7298], ["O", 0.4596, 0.9056, 0.1621], ["O", 0.878, 0.5158, 0.7591], ["O", 0.0731, 0.2698, 0.3538], ["O", 0.5835, 0.6836, 0.45], ["O", 0.012, 0.6877, 0.7185], ["Al", 0.9906, 0.8246, 0.6439], ["O", 0.6461, 0.9289, 0.8734], ["O", 0.5473, 0.2997, 0.2584], ["O", 0.9488, 0.374, 0.5229], ["O", 0.7444, 0.5374, 0.3388], ["O", 0.4705, 0.7722, 0.7477], ["Al", 0.3789, 0.7481, 0.6264], ["Lu", 0.0055, 0.9038, 0.9328], ["Al", 0.1687, 0.6754, 0.7732], ["Lu", 0.2311, 0.9049, 0.4923], ["O", 0.9006, 0.0885, 0.3388], ["O", 0.6927, 0.2126, 0.4785], ["Al", 0.0698, 0.4241, 0.4207], ["Lu", 0.7972, 0.9552, 0.7555], ["O", 0.1906, 0.3842, 0.5322], ["Al", 0.9567, 0.2097, 0.2592], ["O", 0.4389, 0.0044, 0.9346], ["Al", 0.6082, 0.9463, 0.1846], ["O", 0.1786, 0.0791, 0.4675], ["O", 0.8741, 0.0528, 0.9031], ["O", 0.5203, 0.7478, 0.9696], ["Al", 0.4291, 0.8678, 0.0086], ["Lu", 0.9895, 0.1461, 0.5062], ["O", 0.0945, 0.7204, 0.9255], ["Al", 0.1094, 0.0529, 0.107], ["O", 0.5261, 0.5491, 0.7264], ["O", 0.9902, 0.489, 0.0419], ["Lu", 0.4457, 0.4018, 0.1253], ["O", 0.4451, 0.5949, 0.2013], ["O", 0.2786, 0.2955, 0.1117], ["O", 0.8255, 0.2913, 0.2425], ["O", 0.0423, 0.1943, 0.129], ["Lu", 0.6866, 0.1672, 0.2954], ["O", 0.0534, 0.831, 0.5016], ["O", 0.7213, 0.5747, 0.5836], ["O", 0.5982, 0.1584, 0.7582], ["Al", 0.6997, 0.1625, 0.6293], ["Lu", 0.017, 0.1402, 0.8132], ["Al", 0.2248, 0.6915, 0.0121], ["O", 0.4217, 0.8796, 0.5464], ["O", 0.6503, 0.9931, 0.6186], ["O", 0.8303, 0.794, 0.6451], ["Lu", 0.2785, 0.2055, 0.5937], ["O", 0.3866, 0.2142, 0.4338], ["O", 0.8872, 0.6603, 0.1251], ["O", 0.011, 0.9446, 0.7378], ["Lu", 0.1146, 0.3453, 0.0302]]}, "structure_after_r2scan": {"lattice_angstrom": [[11.22, -0.003, 0.155], [-0.003, 11.204, -0.057], [0.155, -0.057, 11.214]], "sites_fractional": [["Lu", 0.255, 0.212, 0.3043], ["O", 0.8501, 0.1131, 0.6401], ["O", 0.0293, 0.7264, 0.2708], ["Lu", 0.6154, 0.6484, 0.2364], ["Al", 0.6829, 0.7937, 0.9599], ["Lu", 0.6151, 0.8782, 0.4768], ["O", 0.6628, 0.0726, 0.1228], ["Al", 0.0317, 0.5963, 0.1724], ["Al", 0.0387, 0.6981, 0.4215], ["O", 0.0023, 0.9385, 0.1204], ["Al", 0.8007, 0.3805, 0.7848], ["O", 0.3436, 0.4091, 0.3112], ["Lu", 0.9108, 0.6289, 0.921], ["Al", 0.2988, 0.8962, 0.2054], ["Al", 0.4685, 0.3418, 0.3871], ["Al", 0.4672, 0.6434, 0.8492], ["O", 0.1432, 0.0518, 0.9592], ["Lu", 0.3112, 0.1597, 0.9198], ["Al", 0.2932, 0.4781, 0.6161], ["O", 0.3733, 0.3587, 0.6774], ["O", 0.9118, 0.644, 0.4938], ["O", 0.3047, 0.6566, 0.8739], ["O", 0.4875, 0.5039, 0.9424], ["Lu", 0.8312, 0.4578, 0.1774], ["O", 0.7676, 0.794, 0.3653], ["O", 0.226, 0.036, 0.2059], ["Al", 0.5544, 0.5664, 0.5659], ["O", 0.8457, 0.8131, 0.932], ["O", 0.1406, 0.5804, 0.4272], ["O", 0.6808, 0.8166, 0.1297], ["O", 0.1894, 0.5927, 0.1261], ["O", 0.714, 0.3322, 0.6669], ["O", 0.3832, 0.6022, 0.5589], ["Lu", 0.5268, 0.357, 0.7857], ["Lu", 0.2929, 0.6004, 0.3024], ["Lu", 0.6161, 0.1183, 0.9489], ["O", 0.6993, 0.3823, 0.9037], ["O", 0.7142, 0.6382, 0.9222], ["O", 0.2318, 0.7789, 0.6642], ["O", 0.5535, 0.4332, 0.4789], ["Al", 0.7616, 0.656, 0.4407], ["O", 0.9313, 0.31, 0.814], ["O", 0.0909, 0.2096, 0.6487], ["O", 0.6057, 0.987, 0.3334], ["Lu", 0.8761, 0.8266, 0.2078], ["Lu", 0.0466, 0.3964, 0.6827], ["O", 0.478, 0.2577, 0.9584], ["O", 0.281, 0.8052, 0.3291], ["Lu", 0.7542, 0.3897, 0.4803], ["O", 0.6547, 0.4944, 0.1208], ["Al", 0.6403, 0.5119, 0.9688], ["O", 0.1634, 0.2811, 0.8856], ["O", 0.1837, 0.5273, 0.7207], ["Al", 0.8586, 0.6337, 0.6474], ["O", 0.0173, 0.4665, 0.2654], ["O", 0.2798, 0.8246, 0.0622], ["Lu", 0.4913, 0.9745, 0.7384], ["O", 0.3415, 0.0974, 0.7367], ["O", 0.4521, 0.9125, 0.1607], ["O", 0.8728, 0.52, 0.7561], ["O", 0.0758, 0.2639, 0.3687], ["O", 0.5872, 0.6833, 0.4487], ["O", 0.0124, 0.6886, 0.7184], ["Al", 0.9916, 0.8238, 0.6446], ["O", 0.6475, 0.9296, 0.8761], ["O", 0.5506, 0.2948, 0.2563], ["O", 0.947, 0.4009, 0.5207], ["O", 0.7518, 0.5403, 0.3326], ["O", 0.4734, 0.7744, 0.7481], ["Al", 0.3822, 0.747, 0.63], ["Lu", 0.0051, 0.9081, 0.9311], ["Al", 0.1677, 0.6755, 0.771], ["Lu", 0.2398, 0.8978, 0.4936], ["O", 0.902, 0.089, 0.3461], ["O", 0.679, 0.2101, 0.4785], ["Al", 0.0731, 0.4267, 0.4189], ["Lu", 0.7976, 0.9608, 0.7543], ["O", 0.1946, 0.3881, 0.5295], ["Al", 0.9574, 0.2162, 0.2765], ["O", 0.437, 0.0055, 0.9361], ["Al", 0.6013, 0.9452, 0.1853], ["O", 0.1915, 0.0724, 0.4708], ["O", 0.8773, 0.057, 0.9004], ["O", 0.5188, 0.7494, 0.9689], ["Al", 0.4268, 0.8687, 0.0084], ["Lu", 1.0, 0.1121, 0.5113], ["O", 0.0943, 0.7207, 0.9241], ["Al", 0.1017, 0.0566, 0.1125], ["O", 0.5316, 0.5487, 0.726], ["O", 0.9851, 0.4869, 0.0342], ["Lu", 0.4505, 0.3933, 0.1237], ["O", 0.4487, 0.5917, 0.1988], ["O", 0.2831, 0.2839, 0.1168], ["O", 0.825, 0.3002, 0.277], ["O", 0.0364, 0.2, 0.1388], ["Lu", 0.6862, 0.1624, 0.2982], ["O", 0.0556, 0.8369, 0.5002], ["O", 0.7236, 0.5739, 0.5771], ["O", 0.601, 0.1591, 0.7615], ["Al", 0.6979, 0.1634, 0.6268], ["Lu", 0.0228, 0.1505, 0.8185], ["Al", 0.2246, 0.6894, 0.0059], ["O", 0.425, 0.8778, 0.5486], ["O", 0.6495, 0.9934, 0.6198], ["O", 0.831, 0.7956, 0.6532], ["Lu", 0.2802, 0.2067, 0.5982], ["O", 0.3889, 0.2153, 0.4357], ["O", 0.8824, 0.6521, 0.1274], ["O", 0.0129, 0.9498, 0.732], ["Lu", 0.1206, 0.3533, 0.0494]]}, "run_times": ["r²SCAN and HSE06 on the channel's crystal in our DFT code (8 atoms): 40 s on 16 vCPUs (AMD EPYC).", "melt, quench and vibrations of the glass with PET-MAD, 6 runs (110 atoms): 2,992 to 3,443 s each on 4 vCPUs (AMD EPYC).", "r²SCAN relaxation of the glass in our DFT code, 6 runs (110 atoms): 153 to 963 s each on 16 vCPUs (AMD EPYC, Intel Xeon).", "levels of the glass in our DFT code, once with HSE06 and twice with dielectric-dependent PBE0, 6 runs (110 atoms): 305 to 1,086 s each on 16 vCPUs (AMD EPYC, Intel Xeon).", "melt and quench of the insulator on the channel with PET-MAD, 10 runs (234 atoms): 744 to 1,373 s each on 16 vCPUs (AMD EPYC, Intel Xeon).", "r²SCAN relaxation of the stack in our DFT code, 10 runs (234 atoms): 183 to 507 s each on 16 vCPUs (AMD EPYC, Intel Xeon)."]}